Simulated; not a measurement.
{"formula": "Na4CuAuAs2", "space_group": "C2/m", "property": "effective masses", "method": {"name": "r²SCAN without spin–orbit coupling or phonons, as the bare bands' conductivity masses, averaged over each edge's carriers at 300 K", "program": "The DFT code and BoltzTraP2 26.3.1", "known_error": "In our tests against HSE06 with spin–orbit coupling, r²SCAN's mean masses were 8% off for the electrons of 12 semiconductors and 13% off for the holes of nine, which were mostly too light."}, "notes": ["A carrier's mass is the harmonic mean over directions.", "The distance to the next band is the least at one k-point, among the states within 0.1 eV of the edge.", "Spin–orbit coupling on its heavy atoms can change the masses markedly.", "Coordinates of k are in the reciprocal axes of the conventional cell.", "The remaining notes are on the crystal's structure and ground state.", "With spin–orbit coupling a gap in r²SCAN is usually too narrow, so it needn't be nearer the real one than the gap without."], "caution": "Some of these results are doubtful; see the notes after them.", "structure": {"cell": {"a": 7.168, "b": 8.799, "c": 5.432, "beta": 91.37}, "sites": [["Na", "8j", 0.1483, 0.3235, 0.2533], ["Cu", "2a", 0, 0, 0], ["Au", "2c", 0, 0, 0.5], ["As", "4i", 0.2791, 0, 0.2313]], "relaxed_in": "r²SCAN", "starting_structure": "a calculated one from the Open Quantum Materials Database"}, "values": {"electron_mass_mₑ": 0.25, "electron_masses_by_direction_mₑ": {"at 7° from c": 0.1, "along b": 0.79, "at 7° from the normal to the bc plane": 0.93}, "electron_density_of_states_mass_mₑ": 0.52, "effective_density_of_conduction_states_at_300_K_per_cm3": 9.4e+18, "conduction_bottom_at": "Γ", "distance_to_the_next_conduction_band_eV": 0.07, "hole_mass_mₑ": 0.36, "hole_masses_by_direction_mₑ": {"at 3° from the normal to the ab plane": 0.14, "at 3° from a": 1.3, "along b": 16}, "hole_density_of_states_mass_mₑ": 2.0, "effective_density_of_valence_states_at_300_K_per_cm3": 7.4e+19, "valence_top_at": "near k = (0.53, 0, 0)", "distance_to_the_next_valence_band_eV": 0.12}, "ground_state": {"method": "r²SCAN", "program": "dft", "energy_above_hull_meV_per_atom": 0, "magnetic_order": "none"}, "notes_on_the_results": {"notes": ["HSE06 puts the valence top at zone-boundary point k = (0, 1, 0), so the holes' masses may differ from these.", "The remaining notes are on the crystal's structure and ground state.", "At its size, the gap in r²SCAN is typically 20 to 40% too narrow, by our tests, and can be under half the real one."]}, "run_times": {"this_property": ["r²SCAN single point with band energies, 2 runs (8 atoms, 144 k-points): 11 s (bands at 89 k-points) and 18 s (bands at 1 k-point) on 4 vCPUs (Intel Xeon).", "r²SCAN single point with band energies, 4 runs (8 atoms, 144 k-points): from 14 s (bands at 281 k-points) to 26 s (bands at 268 k-points) on 16 vCPUs (Intel Xeon), summing to 71 s.", "BoltzTraP2, band interpolation and Boltzmann transport (8 atoms, 4 bands, 602 irreducible k-points): 5 s on 4 vCPUs (AMD EPYC).", "Together these used 21 vCPU-minutes."]}}